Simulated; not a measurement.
{"material": "amorphous Y₃₈Zn₃₆Si₂₆ oxide", "family": "silicate glasses and oxynitrides", "design": {"base": "Si", "second": "Zn", "second_percent": 36, "third": "Y", "third_percent": 38, "fourth": null, "fourth_percent": 0, "nitrogen": 0}, "nominal_atomic_percent": {"O": 59.18, "Si": 10.61, "Y": 15.51, "Zn": 14.69}, "method": "One cell of this glass, which learned potentials quenched from the melt and DFT then relaxed. One cell's values scatter about the glass's. Springs kept the hot anions from pairing. So fast a quench leaves more disorder than a real glass has, and the composition may really crystallise or unmix. VASP then calculated the cells in r²SCAN+rVV10 at one k-point, without spin. A cell counts as relaxed if no force is over 0.15 eV/Å. A learned potential proposes how the ions follow a strain or a field, and directions in which it slides are pinned. That can leave one cell's modulus a fifth too high. The moduli are Voigt's averages, an upper bound. Neighbours are counted within 1.32 times the cation's usual distance to its three nearest anions, and their means are over the cations. The mean bond length averages each kind of bond's median. The formation energy is from the elements' crystals and molecules, whose runs had their own cutoff and k-meshes, with no correction. The electrons' responses are plain r²SCAN's. The spectrum is of independent electrons on a finer mesh, with the empty bands raised by HSE06's shift. Tauc's line is fitted where α is 30,000 to 200,000 per cm, and no gap is given where it ends well below the cells' lowest transitions. The index is at 633 nm, from ε∞ in a finite field, with that spectrum's dispersion.", "check_against_measurements": {"summary": "Against measurements on dense films and bulk glasses of oxides and oxynitrides, this method's mean error, and its root-mean-square error in a change, were: density 1% low and 5% (45 cases); Young's modulus 18% low and 21% (29 cases); index 1% high and 3% (34 cases); dielectric constant κ 3% low and 37% (76 cases); Tauc gap 13% low and 23% (31 cases, and 1 with no value). Over amorphous materials of all sorts, they were 1% high and 2% for 50 bond lengths, and 1% high and 13% for 53 coordination numbers. No formation energy or thermal conductivity was compared.", "properties": {"density": {"bar": "met", "least_change_taken_as_resolved": "12%"}, "Young's modulus": {"bar": "missed, with an error in a change of 21% (23% among films), against a bar of 11% and 64% for predicting no change", "least_change_taken_as_resolved": "26%"}, "refractive index": {"bar": "missed, with an error in a change of 4.1% among films, against a bar of 3.5% and 19% for predicting no change", "least_change_taken_as_resolved": "7%"}, "dielectric constant κ": {"bar": "missed, with an error in a change of 37% (45% among films), against a bar of 15% and 90% for predicting no change", "least_change_taken_as_resolved": "57%"}, "Tauc gap": {"bar": "missed, with an error in a change of 23%, against a bar of 9% and 39% for predicting no change", "least_change_taken_as_resolved": "26%"}, "mean bond length": {"bar": "missed, with an error in a change of 2.7% among films, against a bar of 2% and 22% for predicting no change", "least_change_taken_as_resolved": "4%"}, "mean coordination number": {"bar": "missed, with an error in a change of 13% (15% among films), against a bar of 10% and 69% for predicting no change", "least_change_taken_as_resolved": "17%"}}}, "atoms_in_the_cell": {"O": 61, "Si": 11, "Y": 16, "Zn": 15}, "density_g_per_cm3": 4.458, "youngs_modulus_gpa": 100.255, "mean_coordination": 4.905, "mean_bond_length_angstrom": 2.062, "formation_energy_ev_per_atom": -2.95, "static_dielectric_constant": 10.597, "refractive_index": 1.82, "tauc_gap_ev": 4.441, "bulk_modulus_gpa": 84.185, "shear_modulus_gpa": 38.515, "electronic_dielectric_constant": 3.235, "hse06_gap_between_levels_at_gamma_ev": 4.489, "failures": [], "structure_from_the_learned_potential": {"cubic_cell_side_angstrom": 11.118, "positions_angstrom": {"O": [[9.007, 9.799, 9.434], [7.302, 5.856, 7.194], [0.829, 10.807, 10.305], [8.554, 9.074, 6.672], [4.93, 6.814, 6.11], [0.346, 2.326, 0.627], [0.024, 4.635, 10.31], [5.153, 2.162, 3.633], [6.68, 1.556, 5.692], [10.653, 4.401, 1.802], [7.935, 9.942, 4.281], [5.308, 5.511, 1.66], [5.111, 9.619, 10.207], [2.939, 10.721, 6.8], [5.661, 4.207, 5.924], [5.038, 5.266, 8.286], [0.628, 2.967, 6.031], [6.721, 4.741, 10.832], [0.962, 0.555, 5.021], [5.102, 9.035, 2.247], [5.675, 1.012, 1.301], [4.78, 2.95, 10.212], [3.062, 4.948, 3.803], [2.524, 2.642, 8.572], [7.093, 3.519, 1.93], [3.638, 0.06, 2.641], [10.401, 9.577, 4.678], [7.962, 6.107, 1.709], [7.023, 0.369, 9.969], [4.18, 7.294, 10.902], [10.868, 1.764, 8.67], [8.871, 4.24, 4.442], [9.908, 8.207, 1.718], [2.01, 8.035, 6.17], [0.056, 5.734, 4.831], [5.78, 10.206, 7.048], [9.061, 3.348, 10.873], [1.725, 5.658, 8.725], [4.444, 9.81, 4.719], [7.47, 2.93, 8.7], [3.062, 8.64, 8.854], [0.375, 10.732, 1.977], [3.272, 2.354, 1.663], [1.042, 6.542, 2.423], [9.696, 4.175, 7.583], [10.141, 6.943, 7.797], [0.37, 9.855, 7.567], [2.429, 5.042, 0.112], [3.4, 0.701, 9.921], [0.986, 2.707, 3.554], [3.07, 2.268, 5.284], [8.085, 7.04, 9.904], [7.638, 9.551, 0.676], [0.862, 7.246, 10.572], [8.869, 7.39, 4.569], [2.607, 8.664, 3.164], [9.079, 0.749, 6.635], [2.82, 9.423, 0.383], [4.877, 1.584, 7.953], [9.07, 0.467, 0.392], [9.321, 1.27, 3.4]], "Si": [[1.304, 5.726, 10.294], [4.49, 1.506, 2.314], [6.834, 5.009, 1.345], [10.486, 3.658, 0.388], [8.939, 8.916, 5.079], [1.516, 2.07, 5.012], [5.698, 5.614, 6.855], [3.913, 9.622, 3.226], [8.184, 10.551, 10.591], [3.736, 8.754, 10.325], [3.905, 2.071, 9.191]], "Y": [[4.543, 5.174, 10.304], [2.161, 0.43, 0.676], [1.023, 8.475, 1.374], [0.685, 3.74, 8.079], [1.998, 6.732, 4.395], [9.247, 5.821, 6.131], [9.927, 6.242, 2.895], [9.274, 10.248, 2.382], [1.64, 0.346, 8.419], [4.129, 8.729, 6.772], [0.965, 7.82, 8.195], [8.303, 5.015, 9.178], [7.54, 2.602, 3.919], [1.959, 4.235, 2.118], [6.942, 2.41, 10.916], [4.56, 0.694, 5.772]], "Zn": [[4.929, 7.312, 1.597], [5.738, 10.238, 0.813], [6.31, 2.794, 7.205], [4.267, 3.774, 4.636], [8.634, 8.038, 8.402], [7.367, 10.85, 6.099], [10.56, 0.991, 10.411], [11.022, 1.465, 2.444], [9.117, 2.295, 7.814], [10.713, 3.835, 4.587], [10.116, 0.45, 5.045], [5.592, 10.878, 8.804], [9.732, 10.468, 7.763], [8.461, 7.655, 0.487], [1.299, 9.858, 5.779]]}}, "structure_relaxed_by_dft": {"cubic_cell_side_angstrom": 11.117, "positions_angstrom": {"O": [[9.012, 9.795, 9.44], [7.302, 5.856, 7.202], [0.828, 10.791, 10.299], [8.565, 9.07, 6.676], [4.941, 6.818, 6.103], [0.346, 2.328, 0.619], [0.024, 4.644, 10.311], [5.155, 2.177, 3.625], [6.673, 1.555, 5.688], [10.656, 4.404, 1.804], [7.939, 9.937, 4.275], [5.301, 5.499, 1.667], [5.12, 9.611, 10.199], [2.943, 10.719, 6.806], [5.654, 4.206, 5.935], [5.024, 5.274, 8.288], [0.639, 2.969, 6.035], [6.724, 4.742, 10.832], [0.962, 0.551, 5.036], [5.106, 9.033, 2.248], [5.678, 1.015, 1.293], [4.786, 2.951, 10.213], [3.054, 4.943, 3.811], [2.526, 2.656, 8.57], [7.098, 3.511, 1.931], [3.645, 0.067, 2.649], [10.408, 9.569, 4.679], [7.962, 6.106, 1.71], [7.022, 0.37, 9.953], [4.18, 7.289, 10.907], [10.87, 1.767, 8.664], [8.86, 4.247, 4.446], [9.912, 8.206, 1.722], [2.012, 8.028, 6.174], [0.056, 5.727, 4.833], [5.787, 10.193, 7.044], [9.06, 3.357, 10.871], [1.724, 5.666, 8.715], [4.441, 9.808, 4.726], [7.472, 2.933, 8.701], [3.061, 8.633, 8.853], [0.371, 10.734, 1.972], [3.263, 2.355, 1.657], [1.042, 6.546, 2.423], [9.697, 4.178, 7.579], [10.14, 6.935, 7.809], [0.374, 9.861, 7.562], [2.432, 5.048, 0.111], [3.392, 0.701, 9.922], [0.978, 2.698, 3.552], [3.077, 2.257, 5.273], [8.068, 7.044, 9.903], [7.645, 9.557, 0.679], [0.868, 7.256, 10.571], [8.869, 7.383, 4.569], [2.614, 8.665, 3.158], [9.08, 0.745, 6.634], [2.827, 9.427, 0.386], [4.876, 1.582, 7.953], [9.063, 0.482, 0.39], [9.317, 1.254, 3.4]], "Si": [[1.306, 5.733, 10.288], [4.491, 1.514, 2.308], [6.832, 5.005, 1.35], [10.489, 3.661, 0.388], [8.94, 8.907, 5.078], [1.518, 2.067, 5.009], [5.699, 5.616, 6.858], [3.92, 9.626, 3.226], [8.182, 10.557, 10.588], [3.739, 8.752, 10.325], [3.904, 2.072, 9.193]], "Y": [[4.544, 5.168, 10.308], [2.154, 0.429, 0.677], [1.024, 8.474, 1.37], [0.686, 3.746, 8.08], [1.998, 6.73, 4.399], [9.243, 5.823, 6.135], [9.929, 6.24, 2.897], [9.273, 10.241, 2.377], [1.64, 0.348, 8.415], [4.127, 8.725, 6.77], [0.959, 7.83, 8.202], [8.315, 5.015, 9.186], [7.54, 2.602, 3.92], [1.965, 4.234, 2.118], [6.949, 2.411, 10.911], [4.553, 0.684, 5.772]], "Zn": [[4.902, 7.302, 1.612], [5.737, 10.237, 0.813], [6.309, 2.792, 7.208], [4.274, 3.772, 4.635], [8.625, 8.039, 8.403], [7.369, 10.852, 6.097], [10.562, 0.986, 10.402], [11.01, 1.47, 2.436], [9.119, 2.298, 7.806], [10.706, 3.829, 4.592], [10.117, 0.451, 5.045], [5.581, 10.883, 8.796], [9.737, 10.474, 7.772], [8.455, 7.654, 0.491], [1.294, 9.847, 5.766]]}}, "run_times": ["melt and quench on the learned potential PET-MAD-S 1.6 (with VASP's single points, to correct its pressure), 6 runs (100 to 103 atoms): 8,020 to 12,089 s each on 4 vCPUs (AMD EPYC).", "r²SCAN+rVV10 relaxation in VASP, 6 runs (100 to 103 atoms): 512 to 2,275 s each on 16 vCPUs (AMD EPYC, Intel Xeon).", "r²SCAN response to a field in VASP, 4 runs (103 atoms): 1,211 to 3,146 s each on 16 vCPUs (AMD EPYC, Intel Xeon).", "r²SCAN+rVV10 force constants in VASP, 4 runs (103 atoms): 1,315 to 1,425 s each on 16 vCPUs (AMD EPYC, Intel Xeon).", "r²SCAN+rVV10 elastic constants in VASP, 6 runs (100 to 103 atoms): 2,186 to 2,808 s each on 16 vCPUs (AMD EPYC).", "HSE06 levels in VASP, 4 runs (103 atoms): 202 to 441 s each on 16 vCPUs (AMD EPYC, Intel Xeon).", "r²SCAN optical spectrum in VASP, 4 runs (103 atoms): 821 to 1,293 s each on 16 vCPUs (AMD EPYC)."]}